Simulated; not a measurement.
{"property": "XPS core-level shifts at a defect", "host": "anatase TiO₂", "formula": "TiO2", "space_group": "I4_1/amd", "defect": "Mg on a site of Ti", "symbol": "Mg_Ti(0)", "charge": 0, "series": ["Core-level shifts of Mg in anatase TiO₂", "Core-level shifts of the host's atoms around a guest on a site of Ti in anatase TiO₂"], "method": "Every value is calculated by DFT, and not measured, in the plane-wave PAW program VASP 6.6.1. The cell has 162 sites, on a lattice from r²SCAN in our DFT code, with one mean-value k-point, a cutoff of 410 eV and the PAW files Mg_GW, O and Ti_sv. The start is the lowest state of this charge in an earlier search of many sites, shapes and spins, in r²SCAN and HSE06. Its relaxation is in the meta-GGA r²SCAN, as a closed shell. That state's bonds, charges and core levels are used to choose at most three atoms, within 5.5 Å of the defect. On that structure, r²SCAN, the screened hybrid HSE06 and the GGA PBEsol give each one's binding energy as the difference of two total energies (ΔSCF), without and with a whole core hole. Its electron leaves the cell, the valence electrons relax, and the atoms and the other core electrons are held. The hole has no spin, and there is no spin–orbit coupling. Such an energy holds a constant of the PAW file, so only its shift is given, from a reference in the same supercell. Our own code aligns each cell with the perfect one by its far atoms' core levels, and takes out the potential of a charged defect's images, as Kumagai and Oba's point charges (Phys. Rev. B 89, 195205) in the crystal's calculated static permittivity. Bader charges are from critic2, with the smooth valence density summed in the whole density's basins, so they can differ from all-electron ones. The warm-ups start from neutral atoms' density, which in a charged cell draws a harmless warning from VASP's mixer (BRMIX).", "definitions": "A positive shift is to a higher binding energy. It's that between two peaks of one sample, with one Fermi level, in the limit of few defects. A defect that moves the Fermi level also moves all the peaks together, which isn't counted. A charged defect's own potential is counted, with no screening by free carriers or by a nearby defect of the other sign. The initial-state part is from the Kohn–Sham core level in the ground state, and the screening part is the rest, which is negative where the electrons screen the hole better than at the reference. The final state is the one that an SCF with a closed shell reached, and there are no satellites, widths or intensities. Few atoms lie beside a dilute defect, so a shift doesn't show that its peak could be seen. A small v is a vacancy.", "lab_check": "This method missed its lab check, whose mark was a mean miss of 25%. On 36 shifts of a host's atom with one or two known bonds changed, r²SCAN's mean miss was 0.63 eV, or 56% of the measured shifts' mean size (59% in HSE06 and 52% in PBEsol). Of the 34 that were measured at 0.3 eV or more, it gave 33 the right sign and 1 almost no shift, but it gave the smaller shift of Si–H in silicon the wrong sign. All are lines of O, C, Si, Ge or As, so no metal's line was checked, and none was measured at a lone defect in a bulk crystal. They are of the same bond at a surface, at an interface or in a film, where its strain, screening and charge differ. Our shift was too large in 13 of the 14 where our defect was charged (mostly O–H), and too small in 15 of the 22 where it was neutral. On 6 shifts between two forms of a guest, mostly in heavily doped or implanted samples, r²SCAN's mean miss was 2.55 eV (89%), with every sign right. Most of that miss is from two shifts in SiO₂ between forms of opposite charge, which it made about 2.5 times too large.", "known_error": "In our tests in r²SCAN, a cell about twice as large moved 35 shifts at 16 charged defects by a mean 0.02 eV (1.5% of their mean size) and at most 0.08, and 12 shifts at 6 neutral ones by a mean 0.04 eV (6%) and at most 0.15, at a deep defect in silicon. A cutoff of 600 eV with harder PAW files for the light elements moved 20 shifts by a mean 0.01 eV (0.7%). Like atoms' core levels in the perfect cells differ by up to 0.04 eV, and mostly by under 0.01, so a shift of under 0.1 eV means little. Searching 61 defects again, with three times the random moves, found a lower state at 7 of their 183 stable charges (4%).", "notes": ["In the search for starts, the same atoms had a lower state as another defect, so this one is metastable.", "In our test on one pair of gas molecules, the frozen core of this PAW file for Mg made the Mg 2p shift 13% larger than all-electron ΔSCF's in PySCF."], "lines": [{"line": "Mg 2p", "atom": "Mg1", "which": "the defect's own Mg", "neighbours_in_r²SCAN": "6 O at 1.94 to 2.51 Å", "Bader_charge_in_r²SCAN_e": 1.69, "against": "the line of Mg_Ti(-2) in the same crystal", "shift_eV": {"r²SCAN": 0.5, "HSE06": 0.52, "PBEsol": 0.48}, "agreement_between_methods": "The three methods agree on the sign. They span 0.04 eV, or 8% of their mean size.", "parts_in_r²SCAN_eV": {"initial_state": 0.46, "screening": 0.04}, "alignment_and_images_included_in_r²SCAN_eV": 0.11, "reference_sites_in_r²SCAN": [{"neighbours": "6 O at 2.00 to 2.10 Å", "Bader_charge_e": 1.68}]}, {"line": "O 1s", "atom": "O7", "which": "the O whose bonds the defect changes most, or one of several such, which is on or near a site of its own, 2.5 Å from the nearest part of the defect", "neighbours_in_r²SCAN": "1 O at 1.51 Å and 2 Ti at 1.96 to 2.03 Å", "Bader_charge_in_r²SCAN_e": -0.66, "against": "the line of O in the perfect crystal", "note": "With the hole the lowest empty level lies only 0.19 eV in PBEsol above the highest filled one, at this k-point. So some charge may have fallen towards that hole, or another final state may lie close by, and this shift is less sure.", "shift_eV": {"r²SCAN": 2.49, "HSE06": 2.68, "PBEsol": 2.35}, "agreement_between_methods": "The three methods agree on the sign. They span 0.33 eV, or 13% of their mean size.", "parts_in_r²SCAN_eV": {"initial_state": 2.16, "screening": 0.33}, "alignment_and_images_included_in_r²SCAN_eV": -0.06, "reference_sites_in_r²SCAN": [{"neighbours": "3 Ti at 1.93 to 1.99 Å", "Bader_charge_e": -1.16}]}, {"line": "Ti 2p", "atom": "Ti11", "which": "of the Ti at and around the defect, the one with the largest initial-state shift, which is on or near a site of its own, 3.2 Å from the nearest part of the defect", "neighbours_in_r²SCAN": "6 O at 1.78 to 2.03 Å", "Bader_charge_in_r²SCAN_e": 2.28, "against": "the line of Ti in the perfect crystal", "shift_eV": {"r²SCAN": -0.27, "HSE06": -0.3, "PBEsol": -0.26}, "agreement_between_methods": "The three methods agree on the sign. They span 0.04 eV, or 14% of their mean size.", "parts_in_r²SCAN_eV": {"initial_state": -0.46, "screening": 0.19}, "alignment_and_images_included_in_r²SCAN_eV": -0.06, "reference_sites_in_r²SCAN": [{"neighbours": "6 O at 1.93 to 1.99 Å", "Bader_charge_e": 2.33}]}], "structure_in_r²SCAN": {"shape": "One Mg lies on a 6-fold site of Ti, with 6 O at 1.94 to 2.51 Å. Of the host's other atoms, these have drawn together: O–O from 2.46 to 1.51 Å. Of the host's other atoms, these have drawn apart: O–Ti from 1.93 to 2.62 Å.", "largest_force_eV_per_Å": 0.04, "nearest_and_most_shifted_atoms": {"columns": "atom, x, y and z (Å from the defect's middle), Bader charge (e), and initial-state shift (eV; Mg 2p, O 1s and Ti 2p) from its own site in the perfect crystal, or for one of the defect's own atoms from its reference", "rows": ["Mg1 0.000 0.000 0.000 +1.69 +0.46", "O2 0.006 1.884 -0.474 -1.18 -0.44", "O3 1.916 -0.198 0.419 -1.19 -0.39", "O4 -1.916 -0.197 0.420 -1.19 -0.38", "O5 0.004 -0.067 -2.031 -1.18 -0.21", "O6 0.002 -0.133 2.071 -1.19 -0.43", "O7 0.018 -2.408 -0.715 -0.66 +2.16", "Ti8 -1.845 -0.149 2.347 +2.32 -0.22", "Ti9 1.845 -0.144 2.352 +2.32 -0.22", "Ti10 0.000 1.842 -2.396 +2.33 -0.17", "Ti11 -0.003 -1.742 -2.634 +2.28 -0.46", "Ti12 0.014 3.661 -0.016 +2.32 -0.26", "Ti13 3.720 -0.143 0.005 +2.32 -0.20", "Ti14 -3.725 -0.140 0.008 +2.32 -0.19", "O15 -1.893 1.749 2.785 -1.16 +0.02", "O16 1.903 1.752 2.787 -1.16 -0.03", "O17 -0.018 -3.533 -1.726 -0.66 +2.08"]}, "references": {"Mg_Ti(-2)": "One Mg lies on a 6-fold site of Ti, with 6 O at 2.00 to 2.10 Å."}, "primitive_cell_Å": ["-3.7775 0.0000 0.0000", "0.0000 -3.7775 0.0000", "1.8888 1.8888 4.7904"], "supercell_matrix": [[2, -1, 2], [1, -2, -2], [4, 1, 1]], "nearest_image_Å": 12.8}, "run_times": ["r²SCAN relaxation in VASP, with core levels and a triplet's single point, 2 runs (162 atoms): 1,789 to 1,924 s each on 16 vCPUs (AMD EPYC).", "r²SCAN relaxation of the perfect cell in VASP, with core levels and Bader charges (162 atoms): 393 s on 16 vCPUs (AMD EPYC).", "r²SCAN single point in VASP, and its Bader charges in critic2, 3 runs (162 atoms): 346 to 411 s each on 16 vCPUs (AMD EPYC).", "r²SCAN single points without a core hole and with each, in VASP, from a semilocal warm-up, 4 runs (162 atoms): 614 to 3,780 s each on 16 vCPUs (AMD EPYC, Intel Xeon).", "HSE06 single point without a core hole, in VASP, from a semilocal warm-up, 3 runs (162 atoms): 1,443 to 2,995 s each on 16 vCPUs (AMD EPYC, Intel Xeon).", "HSE06 single point with a core hole, in VASP, from a semilocal warm-up, 6 runs (162 atoms): 1,610 to 3,602 s each on 16 vCPUs (AMD EPYC, Intel Xeon).", "PBEsol single points without a core hole and with each, in VASP, from a semilocal warm-up, 4 runs (162 atoms): 324 to 1,325 s each on 16 vCPUs (AMD EPYC).", "PBEsol single point without a core hole, in VASP, from a semilocal warm-up (162 atoms): 159 s on 16 vCPUs (AMD EPYC)."]}